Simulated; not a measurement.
{"formula": "Na3In3SnO8", "space_group": "R-3m", "property": "Bader charges", "method": {"name": "r²SCAN, with Bader's analysis of the density", "program": "our DFT code", "known_error": "In our tests on over 100 crystals, our DFT code's and VASP's mean charges of an element differed by 0.01 e in the median, and by about 0.3 e at most, in perchlorates, where our DFT code's match a calculation with all the electrons."}, "notes": ["A Bader charge is not an oxidation state: in a salt it's usually smaller, and in an alloy it also counts how the atoms share the space.", "Our own script averages the atoms' charges, and gives any maximum of the density on a bond between two like atoms of a non-metal or metalloid to those atoms.", "The values leave out spin–orbit coupling.", "The remaining notes are on the crystal's structure and ground state.", "The gap in r²SCAN is typically 20 to 30% too narrow, by our tests."], "structure": {"cell": {"a": 6.445, "c": 16.504}, "sites": [["Na", "9d", 0.5, 0, 0.5], ["In", "9e", 0.5, 0, 0], ["Sn", "3a", 0, 0, 0], ["O", "6c", 0, 0, 0.2638], ["O", "18h", 0.1578, 0.8422, 0.0675]], "relaxed_in": "r²SCAN", "starting_structure": "a calculated one from the Alexandria database"}, "values": {"mean_charges_e": {"Na": 0.88, "In": 1.9, "Sn": 2.46, "O": -1.35}, "mean_basin_volumes_Å3": {"Na": 8.3, "In": 12.1, "Sn": 10.0, "O": 15.7}}, "ground_state": {"method": "r²SCAN", "program": "our DFT code", "energy_above_hull_meV_per_atom": 21, "magnetic_order": "none"}, "run_times": {"this_property": ["Our DFT code, r²SCAN single point with Bader charges (15 atoms, 6×6×6 k-mesh): 29 s on 4 vCPUs (Intel Xeon)."]}}